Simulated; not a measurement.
{"formula": "Zr3Ni8Au", "space_group": "P3m1", "property": "magnetic moments under pressure", "method": {"name": "r²SCAN, from cells of slightly less and more volume with the shape and atoms relaxed, at 0 K", "program": "dft", "known_error": "In our tests of r²SCAN on three strongly magnetic metals, the net moment's fall with pressure was within 12% of the measured one in two of them, but three times too small in YFe₂, and in 29 crystals whose d ln m/d ln V was 1 or more, another meta-GGA found no magnetic order in half, and typically differed by a factor of two in the rest."}, "notes": ["The values leave out spin–orbit coupling."], "caution": "The crystal's structure or ground state is in some doubt; see the notes after the results.", "values": {"log_moment_slope_with_log_volume": null, "hydrostatic_bulk_modulus_GPa": 187}, "structure": {"cell": {"a": 4.836, "c": 7.953}, "sites": [["Zr", "1a", 0, 0, 0], ["Zr", "1a", 0, 0, 0.3871], ["Zr", "1b", "1/3", "2/3", 0.5545], ["Ni", "1c", "2/3", "1/3", 0.4519], ["Ni", "1c", "2/3", "1/3", 0.9588], ["Ni", "3d", 0.4983, 0.5017, 0.211], ["Ni", "3d", 0.8333, 0.1667, 0.7047], ["Au", "1b", "1/3", "2/3", 0.9109]], "relaxed_in": "r²SCAN", "starting_structure": "a calculated one from the Alexandria database"}, "ground_state": {"method": "r²SCAN", "program": "dft", "energy_above_hull_meV_per_atom": 31, "magnetic_order": "ferromagnetic", "kind_of_order_is_decided_in_this_method": false}, "notes_on_the_results": {"notes": ["With 2% less and more volume (steps of 0.02 in ln V), and the shape and atoms relaxed, in the same magnetic order, the pressure changes by +3.91 and −3.56 GPa, which is a bulk modulus of 187 GPa. Each 1% of volume changes a by 0.32% and c by 0.36%.", "The moments are too weak for a slope, at 0.030 μB per atom. From the squeezed cell to the stretched one, the integral of the spin density's size is 0.026, 0.030 and 0.033 μB per atom.", "The remaining notes are on the crystal's structure and ground state.", "The magnetic order is undecided, since the lowest states are too close to rank with confidence. DFT often gives a metal weak moments that the real one lacks, so this one's may not be real."]}, "run_times": {"this_property": ["r²SCAN relaxation in a fixed cell, 5 runs (12 atoms, 700 k-points, spin-polarised): from 63 s (2 steps) to 2.7 min (4 steps) on 16 vCPUs (Intel Xeon), summing to 10 min."]}}